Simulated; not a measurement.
{"formula": "MoSi2", "space_group": "I4/mmm", "property": "barrier to an atom's migration", "of": {"atom": "Si", "mechanism": "vacancy", "path": "the easiest"}, "method": {"name": "r²SCAN in a supercell, on paths from nudged elastic bands in the learned potential PET-MAD", "program": "The DFT code, with UPET 0.3.1 and ASE 3.30 for the paths", "known_error": "For vacancies in eight pure metals in our tests, plain r²SCAN missed measured barriers by 0.12 eV on average."}, "notes": ["The barrier is the least energy, above the lowest form of one isolated vacancy, at which the hops that were found join into an endless path. The energy to make the vacancy, its binding to other defects, and zero-point motion are left out.", "The supercell has 48 atoms and repeats every 9.1 Å, with the crystal's lattice held. The vacancy is neutral, since the crystal is a metal.", "The potential's own values and the size corrections come from structures that the learned potential PET-MAD relaxed and DFT didn't. The potential was trained on r²SCAN.", "Only hops between Si's own sites were tried, though in an alloy a path through another element's may be lower.", "Each energy has its own size correction, for the strain between the defect and its periodic copies, which the potential finds in a cell of 288 atoms.", "Fixed settings of the search for hops, unless a run says otherwise: BFGS relaxes the defect's forms to 0.015 eV/Å or for 150 steps, whichever comes first. A band starts with 5 to 9 images between its ends, and has springs of 1 eV/Å² and the improved tangent. FIRE moves it to 0.3 eV/Å or for 25 steps, and then, with its top image climbing and looser limits for the others, to 0.04 eV/Å or for 80 steps. A band that passes a resting place is split there. A top image that hasn't settled is then moved on its own, by BFGS. A hop is given up if its ends relax to other places, if over 0.12 eV/Å is left on its top image, or if an atom jumps over 2.2 Å between images. In a larger cell BFGS relaxes each form and saddle to 0.01 eV/Å or for 110 steps, with a saddle kept from moving along its band. Any band still running 120 minutes into the search is stopped, and so is any relaxation at 180 minutes.", "Fixed settings of DFT's correction of a hop: it takes up to 10 quasi-Newton steps, which start from the potential's force constants and move no atom over 0.2 Å. They end once the next is predicted to change the energy by under 0.02 eV, or 0.06 after the last that is allowed, and that change is added. A saddle whose first forces reach 0.15 eV/Å (rms) is also tested by a step off it."], "caution": "Some of these results are doubtful; see the notes after them.", "structure": {"cell": {"a": 3.202, "c": 7.819}, "sites": [["Mo", "2a", 0, 0, 0], ["Si", "4e", 0, 0, 0.3353]], "relaxed_in": "r²SCAN", "starting_structure": "a measured one from the Crystallography Open Database"}, "values": {"barrier_eV": 0.62, "path_crosses_the_crystal": "in the ab plane", "hops_calculated_in_DFT": [{"between": "two Si sites", "length_Å": 2.63, "saddle_above_the_lowest_form_eV": 0.62}], "neighbours_of_the_moving_atom": {"at_the_limiting_saddle": "2 Mo at 2.35 Å and 4 Si at 2.59 Å", "nearest_other_atom_there": "Mo at 3.22 Å", "nearest_Mo_there_had_they_not_moved": "2.26 Å", "nearest_Mo_when_it_is_on_its_lattice_site": "5 at 2.61 Å"}, "size_correction_in_the_barrier_eV": -0.03, "by_the_learned_potential_alone": {"barrier_eV": 0.74, "energies_along_the_limiting_hop_without_size_correction_eV": [0.0, 0.21, 0.58, 0.77, 0.63, 0.25, 0.02], "limiting_hop_bows_by_Å": 0.0}}, "ground_state": {"method": "r²SCAN", "program": "dft", "energy_above_hull_meV_per_atom": 0, "magnetic_order": "none"}, "notes_on_the_results": {"notes": ["On the potential's vacancy and saddle, r²SCAN found forces of 0.14 eV/Å (rms). Relaxing them in r²SCAN moved atoms by up to 0.03 Å. That took 1 step for the vacancy and 1 step for the saddle.", "Joining hops into one network in all three directions takes 1.35 eV, by a calculation that rests partly on structures which only the potential relaxed.", "In the supercell the potential has 0.77 eV for the saddle that limits its own easiest path, and on the same structures, with no atom moved, a second potential, PET-OMat, has 0.82 eV.", "The search follows a limited number of forms and hops, and can miss a lower path. Of 3 candidate hops, 2 were followed to a saddle."]}, "run_times": {"this_property": ["The learned potential PET-MAD, relaxations and nudged elastic bands for a vacancy's hops (47 atoms, at least 2 paths, minima and saddles relaxed again with 287 atoms): 82 s on 16 vCPUs (AMD EPYC).", "The learned potential PET-MAD, finite-difference Hessian to precondition DFT's steps, 2 runs (47 atoms): 52 to 54 s each on 4 vCPUs (AMD EPYC).", "r²SCAN single point, 4 runs (47 atoms, 5×5×5 k-mesh): 43 to 74 s each on 16 vCPUs (Intel Xeon), summing to 3.9 min.", "Together these used 91 vCPU-minutes."]}}